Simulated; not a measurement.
{"fragment": "CH3N(CH2)CH3", "formula": "C3H8N", "face": "D0₂₃-ZrAl₃(110)", "about": "Part of a network of reactions for the thermal atomic layer deposition of ZrAl3 on itself. The slab was cut from the crystal at rev-vdW-DF2's lattice (a = 4.007, c = 17.296 Å), and is 8.6 Å thick, with its lowest 57% of atoms held and Al outermost. In rev-vdW-DF2 it had the lowest surface energy of 26 endings of 5 low-index faces that aren't polar, each in its smallest cell, at chemical potentials midway between those of the film's equilibria with its two neighbouring solids. In rev-vdW-DF2's tests of this slab with Cl, CO and an adatom, a finer k-mesh than the energies' moved an energy of adsorption by up to 0.03 eV (1.9%), a wider cell (where the site was the same) by 0.01 eV (0.7%), and more held layers by 0.05 eV (3.6%), where the percentages are of those energies' mean size. The film is taken to be this form of the crystal, though it may grow in another, or be amorphous.", "method": "Plane-wave PAW DFT. rev-vdW-DF2 made the structures and vibrations, from starts that learned potentials proposed, and r²SCAN+rVV10, optB88-vdW and RPBE are single points on those structures. optB88-vdW is close kin to rev-vdW-DF2, so their agreement shows little, and RPBE has no dispersion, so it binds large fragments too weakly. A star marks what is adsorbed. Each fragment is alone in its cell on a clean face, where a film that grows is crowded and rough. Energies are electronic, with no zero-point energy unless they say so. The slab is Al66Zr18, with its lowest 48 atoms held, in a cell of 1.47 nm² by 25 Å, with a dipole correction. Its k-mesh is 2×2 shifted for structures and 3×3 shifted for energies, which are extrapolated from a Gaussian smearing of 0.2 eV. Each energy had a search for lower electronic states. rev-vdW-DF2's also tested for a magnet, and the other methods have spin only where it found one. Free molecules and solids were relaxed in rev-vdW-DF2 too, in cells and meshes of their own, and each method has one cutoff for them and the slab. Atoms count as bonded within 1.22 times the sum of their covalent radii plus 0.1 Å, and hollows of different stacking aren't told apart. Wavenumbers are with the slab held still, so by the reduced mass the stretch of a bond to one of its atoms is too low, by up to about half where that atom is much the lighter.", "search": "The learned potential PET-MAD relaxed 112 starts, which were made by docking it at random sites. It then tried 64 changes to the lowest. Another learned potential relaxed 144 more starts. DFT relaxed 2 of the proposed structures.", "known_errors": ["Against 9 binding energies of H, O and small molecules on Ru, Rh and Ir, derived from measurements, the mean absolute error was 0.33 eV (29% of the mean size) in rev-vdW-DF2, 0.49 (43%) in r²SCAN+rVV10, 0.33 (29%) in optB88-vdW and 0.29 (25%) in RPBE. In rev-vdW-DF2, all of them were too strong. RPBE's error is mostly that of NH₃ and two alkanes, which it binds too weakly or not at all. In rev-vdW-DF2, 7 differences between them of over 0.2 eV (0.61 on average) were 25% off, and 100% had the right sign. So rev-vdW-DF2 missed our pass mark (0.2 eV and 25%, with differences under 50% off and 85% right in sign). Trends between faces are barely tested. No measured case had a halogen, a precursor or a large ligand, or was on Mo or a compound.", "A random 75 early fragments were searched again, about three times as hard and from another seed. In rev-vdW-DF2 that found a state over 0.1 eV lower (3% of a mean formation energy) in 6 of them, by at most 0.8 eV. The larger ones among them had had about 50 to 65 starts on PET-MAD, where later ones have 112."], "formation_energy_eV": {"reaction": "3 CH4(g) + NH3(g) → CH3N(CH2)CH3* + 3.5 H2(g)", "rev-vdW-DF2": 1.56, "r²SCAN+rVV10": 1.83, "optB88-vdW": 1.48, "RPBE": 2.91, "range": "1.43 eV, 74% of their mean size (0.35 eV without RPBE)", "signs": "agree"}, "in_rev-vdW-DF2": {"bonded": "C to 1 Al; N to 1 Al", "bonds_to_the_slab_Å": {"C1–Al(s)": [2.05], "N4–Al(s)": [2.06]}, "own_bonds_Å": {"C1–N4": 1.51, "N4–C5": 1.48, "N4–C9": 1.48}, "bader_charge_e": -0.83, "bader_charges_e": {"C1": -0.36, "N4": -1.14, "C5": 0.29, "C9": 0.28}, "work_function_eV": {"clean": 4.21, "with_it": 3.64}, "largest_move_of_a_slab_atom_Å": 0.19, "poses_and_their_eV_above_it_on_the_structures_mesh": [["C to 1 Al; N to 1 Al", 0.0], ["C to 1 Al; N to 1 Al", 0.34]], "structure_Å": "C1 0.00 0.00 1.92; H2 0.65 0.12 2.81; H3 -0.80 0.76 1.99; N4 -0.66 -1.35 2.00; C5 -1.84 -1.33 2.91; H6 -2.59 -0.63 2.51; H7 -2.29 -2.33 2.96; H8 -1.53 -1.01 3.92; C9 0.31 -2.35 2.51; H10 1.21 -2.32 1.89; H11 -0.12 -3.35 2.47; H12 0.58 -2.10 3.55; Al(s) 0.94 0.38 0.14; Al(s) -1.19 -1.80 0.07"}, "run_times": ["a search for a fragment's poses with the learned potential PET-MAD (96 atoms): 458 s on 16 vCPUs (Intel Xeon).", "relaxations with a learned potential, and not DFT (96 atoms): 8 s on one shared H100.", "rev-vdW-DF2 relaxation of a slab, 3 runs (84 to 96 atoms): 34 to 146 s each on 16 vCPUs (AMD EPYC, Intel Xeon).", "rev-vdW-DF2 single point on a slab, with a search for lower electronic states, 3 runs (84 to 96 atoms): 63 to 453 s each on 16 vCPUs (AMD EPYC, Intel Xeon).", "r²SCAN+rVV10 single point on a slab, with a search for lower electronic states, 2 runs (84 to 96 atoms): 99 to 137 s each on 16 vCPUs (AMD EPYC).", "optB88-vdW single point on a slab, with a search for lower electronic states, 2 runs (84 to 96 atoms): 44 to 56 s each on 16 vCPUs (AMD EPYC).", "RPBE single point on a slab, with a search for lower electronic states, 2 runs (84 to 96 atoms): 31 to 33 s each on 16 vCPUs (AMD EPYC).", "rev-vdW-DF2 force constants of an adsorbate by finite differences in the DFT code, 2 runs (96 atoms): 499 to 508 s each on 16 vCPUs (AMD EPYC)."]}